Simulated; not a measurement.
{"formula": "BaMg(CO3)2", "space_group": "R-3", "property": "electric field gradients and quadrupole couplings", "method": {"name": "r²SCAN", "program": "dft", "known_error": "In our tests on 74 crystals, 83 quadrupole couplings of various elements lay typically 10% from the measured ones, and within 25% four times in five, though small ones can be far off."}, "notes": ["The gradients are for atoms at rest. Vzz is the tensor's principal value of largest size. A coupling is the size of eQVzz/h, for the isotope's tabulated quadrupole moment Q (Stone, IAEA, INDC(NDS)-0833, 2021).", "The remaining notes are on the crystal's structure and ground state.", "The gap in r²SCAN is typically 20 to 30% too narrow, by our tests."], "caution": "Some of these results are doubtful; see the notes after them.", "structure": {"cell": {"a": 5.031, "c": 16.669}, "sites": [["Ba", "3a", 0, 0, 0], ["Mg", "3b", 0, 0, 0.5], ["C", "6c", 0, 0, 0.2395], ["O", "18f", 0.0408, 0.4908, 0.9083]], "relaxed_in": "r²SCAN", "starting_structure": "a calculated one from the Alexandria database"}, "values": {"sites": {"Ba": {"Vzz_1e21_V_per_m2": 4.97, "asymmetry": 0.0, "isotope": "137Ba", "quadrupole_coupling_size_MHz": 28.3, "highest_NQR_line_MHz": 14.2}, "Mg": {"Vzz_1e21_V_per_m2": 0.16, "asymmetry": 0.0, "Vzz_axis": "along c", "isotope": "25Mg", "quadrupole_coupling_size_MHz": 0.77, "highest_NQR_line_MHz": 0.231}, "C": {"Vzz_1e21_V_per_m2": 3.1, "asymmetry": 0.0}, "O": {"Vzz_1e21_V_per_m2": 12.2, "asymmetry": 1.0, "isotope": "17O", "quadrupole_coupling_size_MHz": 7.56, "highest_NQR_line_MHz": 2.0}}}, "ground_state": {"method": "r²SCAN", "program": "dft", "energy_above_hull_meV_per_atom": 2, "magnetic_order": "none"}, "notes_on_the_results": {"notes": ["Where the asymmetry is near 1, Vzz's sign and axis say little."]}, "run_times": {"this_property": ["r²SCAN single point with electric field gradients (10 atoms, 320 k-points): 7 s on 4 vCPUs (AMD EPYC)."]}}